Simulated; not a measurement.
{"series": "Co through monolayer h-BN with a single B vacancy, under biaxial tension", "what_changes": "the strain", "about": "These values are gathered from the members' own records, and the series may have further members that aren't given here. A pair of members is compared in the methods that have both. The methods disagree on it if two put it in opposite orders, each by more than any stated margin, and it's otherwise too close to tell if one is within that margin. Signs are counted likewise. A percentage is null where the mean size is within the margin. Agreement between methods doesn't show that they're right.", "quantities": [{"quantity": "the barrier for one neutral atom to pass through, from where it lands on the upper face (0 where it falls into the opening; a low one can hide a deep trap, as it leaves out the energy to get away), in eV", "methods_and_checks": ["Plane-wave PAW DFT in our DFT code, on a neutral, free-standing sheet. r²SCAN+rVV10 (in TaS₂ and NbS₂, rev-vdW-DF2) relaxed the minima and paths, which the learned potential PET-MAD-S 1.6 proposed, and the other functionals are single points at its structures. The barriers are unchecked, as we found no measured one for a metal's passage through a known opening. Against related measurements, mostly on supported sheets or bulk crystals, r²SCAN+rVV10 missed two of our marks. Taking a top under the free atom's energy plus 0.3 eV as passable, it gave 4 of 5 reported outcomes (3 of them inferred with DFT's help), but not the only one that was blocked, Au at bilayer silica. For K on graphene it gave a binding 46% (0.46 eV) stronger, and a height just over 7% lower, than those on graphite, against marks of 25% and 7%. It met our marks on 6 bond lengths in graphene's holes (1.2% off on average; 4 are EXAFS fits of N-doped carbon powders) and on adatoms' sites and magnetism (5 of 6 right, but not Co's site). The search can miss a lower path or minimum. A second one, with other random starts and twice the effort, moved 5 of 58 random cases' barriers by over 0.1 eV: one down by 0.4 eV (53%), and four up by 8 to 14%. Another learned potential led DFT to a barrier over 0.1 eV lower in 2 of 27 (by 4 to 5%), and to such a deeper minimum in 1 of 28 (by 7% of its binding). Cells about twice as large moved 10 barriers by 0.05 eV on average (1.5% of their mean, but 45% of the smallest), and their binding energies by up to 7%, though the cases that depend most on the k-mesh weren't among them. In 4 cases VASP, on the same structures, differed by up to 0.02 eV in the barrier (at most 8%) and up to 0.13 eV in the binding energy (29% of that one)."], "members": [{"member": "0%", "note": "In r²SCAN+rVV10 the cell's moment is 0 μB at the upper landing and 2 at the top, so the barrier assumes that the spin changes freely on the way. In r²SCAN+rVV10 the opening holds the atom 7.8 eV more tightly than the perfect sheet does, so getting away costs more than passing.", "r²SCAN+rVV10": 0.96, "HSE06+rVV10": 0.95, "rev-vdW-DF2": 1.23, "RPBE": 1.15}, {"member": "2%", "note": "In r²SCAN+rVV10 the opening holds the atom 7.4 eV more tightly than the perfect sheet does, so getting away costs more than passing.", "r²SCAN+rVV10": 0.13, "HSE06+rVV10": 0.13, "rev-vdW-DF2": 0.55, "RPBE": 0.55}, {"member": "4%", "note": "From above the atom relaxes as far as it does from below, so no barrier was found on the way in. What holds it back is the depth of its minimum. In r²SCAN+rVV10 the opening holds the atom 7.8 eV more tightly than the perfect sheet does, so getting away costs more than passing.", "r²SCAN+rVV10": 0.0}, {"member": "6%", "note": "From above the atom relaxes as far as it does from below, so no barrier was found on the way in. What holds it back is the depth of its minimum. In r²SCAN+rVV10 the opening holds the atom 8.0 eV more tightly than the perfect sheet does, so getting away costs more than passing.", "r²SCAN+rVV10": 0.0}], "agreement": {"margin": 0.1, "all methods": {"on_each_member's_sign": {"agree": 2, "disagree": 0}, "on_each_pair's_order": {"agree": 1, "disagree": 0}}, "HSE06+rVV10 against r²SCAN+rVV10": {"on_each_member's_sign": {"agree": 2, "disagree": 0}, "on_each_pair's_order": {"agree": 1, "disagree": 0}, "mean_difference": -0.005, "mean_absolute_difference_as_percent_of_the_mean_size": 0.9, "mean_absolute_difference_in_changes_between_members_as_percent_of_their_mean_size": 1.2}, "rev-vdW-DF2 against r²SCAN+rVV10": {"on_each_member's_sign": {"agree": 2, "disagree": 0}, "on_each_pair's_order": {"agree": 1, "disagree": 0}, "mean_difference": 0.345, "mean_absolute_difference_as_percent_of_the_mean_size": 63.3, "mean_absolute_difference_in_changes_between_members_as_percent_of_their_mean_size": 18.1}, "RPBE against r²SCAN+rVV10": {"on_each_member's_sign": {"agree": 2, "disagree": 0}, "on_each_pair's_order": {"agree": 1, "disagree": 0}, "mean_difference": 0.305, "mean_absolute_difference_as_percent_of_the_mean_size": 56.0, "mean_absolute_difference_in_changes_between_members_as_percent_of_their_mean_size": 27.7}}}, {"quantity": "the atom's binding energy in the deepest minimum that was found at the opening with the sheet's atoms in their places, from the free atom (positive where it binds), in eV", "methods_and_checks": ["Plane-wave PAW DFT in our DFT code, on a neutral, free-standing sheet. r²SCAN+rVV10 (in TaS₂ and NbS₂, rev-vdW-DF2) relaxed the minima and paths, which the learned potential PET-MAD-S 1.6 proposed, and the other functionals are single points at its structures. The barriers are unchecked, as we found no measured one for a metal's passage through a known opening. Against related measurements, mostly on supported sheets or bulk crystals, r²SCAN+rVV10 missed two of our marks. Taking a top under the free atom's energy plus 0.3 eV as passable, it gave 4 of 5 reported outcomes (3 of them inferred with DFT's help), but not the only one that was blocked, Au at bilayer silica. For K on graphene it gave a binding 46% (0.46 eV) stronger, and a height just over 7% lower, than those on graphite, against marks of 25% and 7%. It met our marks on 6 bond lengths in graphene's holes (1.2% off on average; 4 are EXAFS fits of N-doped carbon powders) and on adatoms' sites and magnetism (5 of 6 right, but not Co's site). The search can miss a lower path or minimum. A second one, with other random starts and twice the effort, moved 5 of 58 random cases' barriers by over 0.1 eV: one down by 0.4 eV (53%), and four up by 8 to 14%. Another learned potential led DFT to a barrier over 0.1 eV lower in 2 of 27 (by 4 to 5%), and to such a deeper minimum in 1 of 28 (by 7% of its binding). Cells about twice as large moved 10 barriers by 0.05 eV on average (1.5% of their mean, but 45% of the smallest), and their binding energies by up to 7%, though the cases that depend most on the k-mesh weren't among them. In 4 cases VASP, on the same structures, differed by up to 0.02 eV in the barrier (at most 8%) and up to 0.13 eV in the binding energy (29% of that one)."], "members": [{"member": "0%", "r²SCAN+rVV10": 8.55, "HSE06+rVV10": 7.97, "rev-vdW-DF2": 8.97, "RPBE": 8.03}, {"member": "2%", "r²SCAN+rVV10": 8.26, "HSE06+rVV10": 7.91, "rev-vdW-DF2": 8.55, "RPBE": 7.5}, {"member": "4%", "r²SCAN+rVV10": 8.69, "HSE06+rVV10": 8.3, "rev-vdW-DF2": 8.65, "RPBE": 7.63}, {"member": "6%", "r²SCAN+rVV10": 8.97, "HSE06+rVV10": 8.54, "rev-vdW-DF2": 8.99, "RPBE": 8.02}], "agreement": {"margin": 0.1, "all methods": {"on_each_member's_sign": {"agree": 4, "disagree": 0}, "on_each_pair's_order": {"agree": 2, "disagree": 1, "too_close_to_tell": 3}}, "HSE06+rVV10 against r²SCAN+rVV10": {"on_each_member's_sign": {"agree": 4, "disagree": 0}, "on_each_pair's_order": {"agree": 5, "disagree": 0, "too_close_to_tell": 1}, "mean_difference": -0.438, "mean_absolute_difference_as_percent_of_the_mean_size": 5.1, "mean_absolute_difference_in_changes_between_members_as_percent_of_their_mean_size": 32.2}, "rev-vdW-DF2 against r²SCAN+rVV10": {"on_each_member's_sign": {"agree": 4, "disagree": 0}, "on_each_pair's_order": {"agree": 3, "disagree": 1, "too_close_to_tell": 2}, "mean_difference": 0.173, "mean_absolute_difference_as_percent_of_the_mean_size": 2.2, "mean_absolute_difference_in_changes_between_members_as_percent_of_their_mean_size": 72.7}, "RPBE against r²SCAN+rVV10": {"on_each_member's_sign": {"agree": 4, "disagree": 0}, "on_each_pair's_order": {"agree": 4, "disagree": 1, "too_close_to_tell": 1}, "mean_difference": -0.823, "mean_absolute_difference_as_percent_of_the_mean_size": 9.5, "mean_absolute_difference_in_changes_between_members_as_percent_of_their_mean_size": 79.7}}}]}